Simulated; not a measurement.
{"formula": "Sc5Ge2", "space_group": "C2/c", "property": "altermagnetism and spin splitting", "method": {"name": "r²SCAN", "program": "dft", "known_error": "Its classing of a given order agreed with a second analysis for all 137 antiferromagnets in our tests, so it is as sure as the calculated order and structure."}, "caution": "The crystal's structure or ground state is in some doubt; see the notes after the results.", "values": {"is_altermagnet": false, "largest_spin_moment_within_a_sphere_μB": 0.3}, "structure": {"cell": {"a": 14.504, "b": 5.775, "c": 7.338, "beta": 97.35}, "sites": [["Sc", "4e", 0, 0.1289, 0.25], ["Sc", "8f", 0.0932, 0.3725, 0.9226], ["Sc", "8f", 0.2238, 0.0782, 0.3211], ["Ge", "8f", 0.1041, 0.1845, 0.582]], "relaxed_in": "r²SCAN", "starting_structure": "a calculated one from the Alexandria database"}, "ground_state": {"method": "r²SCAN", "program": "dft", "energy_above_hull_meV_per_atom": 59, "magnetic_order": "antiferromagnetic", "kind_of_order_is_decided_in_this_method": false}, "notes_on_the_results": {"notes": ["In the calculated order, spins are parallel out to 3.30 Å, and opposed in all of the Sc2–Sc3 pairs at 3.36 Å and in none at 3.40 Å. An element's sites are numbered as they come in the structure. The real crystal's pattern can be another.", "It isn't an altermagnet, since a translation takes one spin's atoms to the other's, which makes the two spins' bands the same at every k-point. None of the orders that were searched is one.", "The remaining notes are on the crystal's structure and ground state.", "The magnetic order is undecided, since the lowest states are too close to rank with confidence. DFT often gives a metal weak moments that the real one lacks, so this one's may not be real.", "In its magnetic order, a distortion strains the crystal by up to 0.6% and shifts atoms by up to 0.05 Å, which is averaged out in the structure that is given."]}}